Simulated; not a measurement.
{"formula": "HgRuBr6", "space_group": "C2/m", "property": "effective masses", "method": {"name": "r²SCAN+rVV10 without spin–orbit coupling or phonons, as the bare bands' conductivity masses, averaged over each edge's carriers at 300 K", "program": "The DFT code and BoltzTraP2 26.3.1"}, "notes": ["A carrier's mass is the harmonic mean over directions.", "The distance to the next band is the least at one k-point, among the states within 0.1 eV of the edge.", "The masses are averaged over magnetic domains.", "Spin–orbit coupling on its heavy atoms can change the masses markedly.", "The moments are held in their order, which a real crystal may have lost at 300 K. Another order, even of nearly the same energy, can halve or double a heavy mass.", "The remaining notes are on the crystal's structure and ground state.", "Without a U, the gap in r²SCAN+rVV10 of a compound with moments on an open d shell can be several times too narrow.", "The magnetic orders were compared without spin–orbit coupling, which is strong on Ru, and can change which is lowest.", "r²SCAN+rVV10 can choose the wrong magnetic order, or give one to a crystal that really has none."], "caution": "Some of these results are doubtful; see the notes after them.", "values": {"electron_mass_mₑ": 6.0, "electron_masses_by_direction_mₑ": {"at 5° from [101]": 4.0, "at 6° from [10−1]": 7.5, "along b": 9.0}, "electron_mass_within_layers_mₑ": 5.2, "electron_density_of_states_mass_mₑ": 8.1, "effective_density_of_conduction_states_at_300_K_per_cm3": 5.8e+20, "distance_to_the_next_conduction_band_of_its_spin_eV": 0.0, "hole_mass_mₑ": 1.2, "hole_masses_by_direction_mₑ": {"along [101]": 0.57, "along b": 1.6, "at 2° from [10−1]": 13}, "hole_mass_within_layers_mₑ": 1.1, "hole_density_of_states_mass_mₑ": 2.3, "effective_density_of_valence_states_at_300_K_per_cm3": 8.7e+19, "distance_to_the_next_valence_band_of_its_spin_eV": 0.03}, "structure": {"cell": {"a": 6.803, "b": 10.929, "c": 6.664, "beta": 110.66}, "sites": [["Hg", "2a", 0, 0, 0], ["Ru", "2d", 0, 0.5, 0.5], ["Br", "4i", 0.2763, 0, 0.7143], ["Br", "8j", 0.2252, 0.3378, 0.7374]], "relaxed_in": "r²SCAN+rVV10", "starting_structure": "a calculated one from the Alexandria database"}, "ground_state": {"method": "r²SCAN+rVV10", "program": "dft", "energy_above_hull_meV_per_atom": 16, "magnetic_order": "antiferromagnetic"}, "notes_on_the_results": {"notes": ["The gap of these bands, 0.68 eV, is well under HSE06's, 1.46, so their edges may be other states than the real ones, or have other shapes.", "The magnetic cell is twice as large as the crystal's primitive cell. That folds the bands, so the next band can be the same one, brought from another wavevector."], "on_the_method": {"known_error": "We have no test on magnets or on bands as narrow as its electrons', whose masses depend strongly on the functional, and whose real carriers often hop as small polarons."}}, "run_times": {"this_property": ["r²SCAN+rVV10 single point with band energies, 5 runs (16 atoms, 90 k-points, spin-polarised): from 25 s (bands at 301 k-points) to 84 s (bands at 320 k-points) on 16 vCPUs, summing to 4.4 min.", "BoltzTraP2, band interpolation and Boltzmann transport (16 atoms, 16 bands, 592 irreducible k-points): 8 s on 4 vCPUs (AMD EPYC).", "Together these used 71 vCPU-minutes."]}}